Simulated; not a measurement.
{"title": "On LaF₃(0001), one La atom takes 1 PMe₃", "sort": "ligand addition", "process": "A model of a step in thermal atomic layer etching. Materials and reagents are varied systematically, so this pair needn't be a known or workable etch.", "surface": "LaF₃(0001). The reacting atom is one of the top La atoms, chosen for its low coordination. It starts with 9 F as neighbours, of which no F is terminal.", "notation": "Each energy is that of its equation's right side less the left, so it's negative where energy is released. What isn't in square brackets is a gas. PMe₃ is trimethylphosphine.", "series": [{"series": "On fluorides and fluorinated surfaces, a metal atom takes 1 PMe₃", "what_changes": "the surface", "here": "LaF₃(0001)"}, {"series": "On LaF₃(0001), one La atom takes 1 of a neutral base", "what_changes": "the ligand", "here": "PMe₃"}, {"series": "On LaF₃(0001), one La atom takes one PMe₃ after another", "what_changes": "their number", "here": 1}], "method": {"slab": "The slab was cut from the crystal, at r²SCAN+rVV10's lattice, as a stoichiometric and nonpolar one whose ending the learned potential PET-MAD chose. Both its sides were relaxed in r²SCAN+rVV10 before its lowest atoms were held. For this record DFT relaxed all but the 24 held atoms of the slab's 108 (La₂₇F₈₁), in a periodic cell of 12.39 by 12.39 Å at 60° (1.33 nm²) that is 30 Å high.", "dft": "Plane-wave PAW DFT in our DFT code, with a cutoff of 570 eV (around which the plane waves fade out), the Γ point alone, Gaussian smearing of 0.02 eV and a dipole correction. Each gas is one molecule in a box, at the same cutoff. Structures were converged on r²SCAN+rVV10's own forces, to 0.03 eV/Å unless a doubt says otherwise, by our optimiser, in which a learned potential only chooses the next point. Each energy is then a single point with a search for lower electronic states, magnetic ones included. The values in HSE06-D3(BJ), rev-vdW-DF2, RPBE and ωB97M-V are such single points on r²SCAN+rVV10's structures, and not those methods' own minima or saddles. RPBE has no dispersion term, so can put a state that dispersion binds, as it does a large adsorbed molecule, far too high. VASP 6.6.1 repeated r²SCAN+rVV10's single points, with its own PAW datasets and a cutoff of 600 eV.", "search": "Each changed surface was searched with the potential PET-MAD-S 1.6, learned from r²SCAN without spin, with D3(BJ) added, in 144 to 480 relaxations from random starts, short hot dynamics, ligands placed anew and hops of anions. Only forms in which every ligand is whole and bonded to the reacting atom, and no other metal atom has moved by over 1.6 Å, were counted. Those counts include a deeper search, from new starts and with more moves of anions, for the surface without its La atom and 3 F. The vacancy was also searched without the limit on moves, which gained 0.1 eV at most. Molecules' shapes and spins were searched with the learned potential OrbMol-v2. DFT relaxed the lowest one or few of each, and its own lowest is given. A lower form may exist.", "crystal": "The bulk crystal is LaF₃ in the space group P-3c1, relaxed in r²SCAN+rVV10, with a 4×4×3 mesh of k-points."}, "known_errors": ["This sort of step hasn't been checked against measurements on surfaces.", "A search with twice the effort and another seed led DFT to a form of one of the changed surfaces over 0.1 eV lower in 11 of 46 repeated cases (by up to 1.33 eV). Those repeats were made without any deeper search. On halides, slabs with 1.5 to 2.1 times the atoms changed 12 cases' energies by 0.076 eV on average (2.1% of their mean size), and by at most 0.22. VASP, on the same structures and where it found the same total moments, changed 26 cases' energies by 0.035 eV on average (1.3% of their mean size), and by at most 0.18. A finer k-mesh changed 24 cases' energies by 0.007 eV on average (0.2% of their mean size), and by at most 0.08.", "With two or more ligands on the atom, one search alone can miss a far lower form. ", "Molecules and crystals passed our check of the changes between like cases, against measured or tabulated enthalpies, which include the vibrations that these energies lack. r²SCAN+rVV10's mean errors, with their shares of the enthalpies' mean size, were 0.17 eV (5%) for 19 sublimations of halides, 0.10 eV (9%) for 13 gaseous dimers and adducts, 0.31 eV (33%) for 9 gas reactions that each exchange two to four F for Cl (half of it from InF₃ alone) and 0.33 eV (35%) for 4 reactions that form gaseous acetylacetonates. In the first two groups its values mostly lie above the enthalpies. On r²SCAN+rVV10's structures the four shares were 4, 8, 50 and 52% in HSE06-D3(BJ); 11, 10, 39 and 46% in rev-vdW-DF2; 43, 42, 41 and 53% in RPBE; 4, 5, 35 and 24% in ωB97M-V.", "Energies are electronic ones, extrapolated to no smearing, with no zero-point, thermal or entropy terms and no spin–orbit coupling. They hold for this slab and coverage, and the slab's size wasn't varied for this case.", "These are differences between minima. No barrier was calculated, nor any decomposition of the ligands, and each gas is the one written molecule, though some would condense or form larger ones."], "values": [{"quantity": "energy to take up the last ligand", "definition": "[the starting surface] + PMe₃ → [the surface with 1 PMe₃ on its La atom]", "eV": {"r²SCAN+rVV10": -0.93, "HSE06-D3(BJ)": -1.06, "rev-vdW-DF2": -0.81, "RPBE": -0.11, "ωB97M-V": -0.92, "r²SCAN+rVV10 in VASP": -0.93}, "agreement": "The 4 methods with dispersion agree on the sign, and span 0.25 eV, or 27% of r²SCAN+rVV10's value. RPBE, without dispersion, has the same sign as r²SCAN+rVV10."}, {"quantity": "energy for the atom to leave with its ligands", "definition": "[the surface with 1 PMe₃ on its La atom] → [the surface without its La atom and 3 F] + LaF₃(PMe₃)", "eV": {"r²SCAN+rVV10": 6.35, "HSE06-D3(BJ)": 5.99, "rev-vdW-DF2": 5.31, "RPBE": 2.53, "ωB97M-V": 6.55, "r²SCAN+rVV10 in VASP": 6.31}, "agreement": "The 4 methods with dispersion agree on the sign, and span 1.24 eV, or 20% of r²SCAN+rVV10's value. RPBE, without dispersion, has the same sign as r²SCAN+rVV10."}, {"quantity": "energy for the atom to leave as its plain halide", "definition": "[the starting surface] → [the surface without its La atom and 3 F] + LaF₃", "eV": {"r²SCAN+rVV10": 6.3, "HSE06-D3(BJ)": 5.88, "rev-vdW-DF2": 5.32, "RPBE": 3.04, "ωB97M-V": 6.5, "r²SCAN+rVV10 in VASP": 6.26}, "agreement": "The 4 methods with dispersion agree on the sign, and span 1.18 eV, or 19% of r²SCAN+rVV10's value. RPBE, without dispersion, has the same sign as r²SCAN+rVV10."}, {"quantity": "energy of the whole removal from this site", "definition": "[the starting surface] + PMe₃ → [the surface without its La atom and 3 F] + LaF₃(PMe₃)", "eV": {"r²SCAN+rVV10": 5.42, "HSE06-D3(BJ)": 4.94, "rev-vdW-DF2": 4.5, "RPBE": 2.42, "ωB97M-V": 5.63, "r²SCAN+rVV10 in VASP": 5.38}, "agreement": "The 4 methods with dispersion agree on the sign, and span 1.13 eV, or 21% of r²SCAN+rVV10's value. RPBE, without dispersion, has the same sign as r²SCAN+rVV10."}, {"quantity": "energy of the whole removal from the bulk crystal", "definition": "[one La atom's share of the bulk crystal] + PMe₃ → LaF₃(PMe₃)", "eV": {"r²SCAN+rVV10": 3.68, "HSE06-D3(BJ)": 3.47, "rev-vdW-DF2": 3.11, "RPBE": 1.76, "ωB97M-V": 3.86}, "agreement": "The 4 methods with dispersion agree on the sign, and span 0.75 eV, or 20% of r²SCAN+rVV10's value. RPBE, without dispersion, has the same sign as r²SCAN+rVV10."}], "states": {"about": "All of these are r²SCAN+rVV10's, unless a key names another method. An atom's number is its place in the cell, and a bonded neighbour is any atom within about 1.3 times the sum of the covalent radii. A slab's gap and edges are those of the whole thin slab at its k-points, surface states and underside included, so they aren't the material's own. Where a molecule has no bound empty level, its LUMO is a state of its box. The dipole is the whole cell's, and is positive where its positive end is on top. Numbers differ from state to state. Positions are those of the reacting atom, its ligands and their bonded neighbours, or of the atoms around a vacancy, with the vacuum along +z.", "each": [{"state": "the starting surface", "formula": "La₂₇F₈₁", "bonded_neighbours_Å": {"La27": "9 F at 2.37 to 2.97"}, "bonds_that_tie_it_to_the_surface_Å": {"La27": [2.37, 2.41, 2.42, 2.43, 2.48, 2.49, 2.51, 2.59, 2.97]}, "bader_charges_e": {"La27": 2.39}, "gap_eV": {"r²SCAN+rVV10": 6.93, "HSE06-D3(BJ)": 9.03}, "band_edges_from_the_vacuum_eV": {"r²SCAN+rVV10": {"highest_filled": -8.97, "lowest_empty": -2.04}, "HSE06-D3(BJ)": {"highest_filled": -10.04, "lowest_empty": -1.01}}, "dipole_e_Å": 0.01, "positions_Å": "La27 4.07 2.27 14.47; F65 6.55 1.16 13.26; F75 4.26 2.13 12.07; F83 3.93 4.47 13.26; F84 1.91 1.52 13.26; F85 4.13 0.00 13.67; F86 2.06 3.58 15.10; F87 6.19 3.58 14.66; F98 5.65 0.96 15.67; F99 2.54 0.83 15.67"}, {"state": "the surface with 1 PMe₃ on its La atom", "formula": "La₂₇PC₃H₉F₈₁", "other_starts_relaxed_by_dft_lie_higher_by_eV": [0.01], "bonded_neighbours_Å": {"La27": "9 F at 2.41 to 2.88, P109 3.12"}, "bonds_that_tie_it_to_the_surface_Å": {"La27": [2.41, 2.44, 2.45, 2.49, 2.49, 2.5, 2.53, 2.74, 2.88]}, "ligands'_bonds_to_metal_atoms_Å": ["PMe₃: P109–La27 3.12"], "rise_from_its_starting_place_Å": 0.06, "bader_charges_e": {"La27": 2.34, "P109": 1.67, "sum over the ligands": 0.11}, "gap_eV": {"r²SCAN+rVV10": 4.36, "HSE06-D3(BJ)": 5.71}, "band_edges_from_the_vacuum_eV": {"r²SCAN+rVV10": {"highest_filled": -5.87, "lowest_empty": -1.51}, "HSE06-D3(BJ)": {"highest_filled": -6.43, "lowest_empty": -0.71}}, "dipole_e_Å": 0.4, "positions_Å": "La27 4.11 2.28 14.53; F65 6.49 1.27 13.27; F75 4.19 2.11 12.05; F83 4.06 4.49 13.29; F84 1.84 1.40 13.27; F85 4.13 0.01 13.70; F86 2.04 3.60 14.97; F87 6.21 3.59 14.81; F98 5.72 0.88 15.70; F99 2.51 0.84 15.71; P109 4.15 2.97 17.58; C110 4.14 1.44 18.58; C111 2.76 3.92 18.28; C112 5.59 3.87 18.24; H113 3.24 0.87 18.34; H114 4.15 1.66 19.65; H115 5.00 0.84 18.32; H116 2.81 3.97 19.37; H117 1.81 3.46 17.99; H118 2.79 4.93 17.88; H119 5.58 4.89 17.85; H120 5.57 3.92 19.34; H121 6.51 3.39 17.93"}, {"state": "PMe₃", "formula": "PC₃H₉", "bader_charges_e": {"P1": 1.6}}, {"state": "the surface without its La atom and 3 F", "formula": "La₂₆F₇₈", "other_starts_relaxed_by_dft_lie_higher_by_eV": [0.05, 0.15], "bonded_neighbours_Å": {"F82": "La15 2.37, La26 2.47, La14 2.67", "F73": "La25 2.37, La26 2.58, La24 2.66", "F81": "La5 2.45, La24 2.46, La22 2.61", "F94": "La7 2.43, La19 2.55, La25 2.61", "F84": "La19 2.33, La22 2.37", "F83": "La7 2.31, La14 2.42", "F95": "La14 2.32, La15 2.37", "La15": "8 F at 2.37 to 2.96"}, "gap_eV": {"r²SCAN+rVV10": 6.39, "HSE06-D3(BJ)": 8.53}, "dipole_e_Å": 0.2, "positions_Å": "La15 0.14 2.26 14.46; F73 4.30 2.24 11.92; F81 4.04 4.77 13.41; F82 2.01 1.29 13.35; F83 4.10 -0.75 15.29; F84 -5.83 3.83 15.07; F94 6.53 1.07 13.49; F95 1.17 0.60 15.81"}, {"state": "LaF₃(PMe₃)", "formula": "LaPC₃H₉F₃", "bonded_neighbours_Å": {"La1": "F3 2.13, F4 2.13, F2 2.15, P5 3.16"}, "bader_charges_e": {"La1": 2.2, "F2": -0.77, "F3": -0.77, "F4": -0.77, "P5": 1.6}, "homo_lumo_gap_eV": {"r²SCAN+rVV10": 5.6, "HSE06-D3(BJ)": 6.21}, "positions_Å": "La1 8.42 10.78 10.77; F2 10.07 9.66 11.57; F3 6.52 10.40 11.65; F4 8.86 12.76 10.14; P5 9.28 8.60 8.65; C6 9.26 7.01 9.56; C7 8.70 8.12 6.98; C8 11.07 8.87 8.40; H9 8.24 6.67 9.70; H10 9.83 6.25 9.02; H11 9.71 7.18 10.54; H12 8.78 8.97 6.30; H13 7.66 7.81 7.02; H14 9.30 7.29 6.58; H15 11.53 8.00 7.92; H16 11.23 9.75 7.77; H17 11.52 9.04 9.37"}, {"state": "LaF₃", "formula": "LaF₃", "bonded_neighbours_Å": {"La1": "F2 2.10, F3 2.10, F4 2.10"}, "bader_charges_e": {"La1": 2.24, "F4": -0.75}}]}, "run_times": ["r²SCAN+rVV10 relaxation in our DFT code, with the learned potential PET-MAD choosing the steps, 9 runs (104 to 121 atoms): 36 to 237 s each on 16 vCPUs (AMD EPYC, Intel Xeon).", "r²SCAN+rVV10 single point in our DFT code, with a search for lower electronic states, 9 runs (104 to 121 atoms): 54 to 128 s each on 16 vCPUs (AMD EPYC).", "search for low forms with the learned potential PET-MAD and D3(BJ), 5 runs (104 to 121 atoms): 1,548 to 3,701 s each on 16 vCPUs (AMD EPYC, Intel Xeon).", "search for low forms with the learned potential PET-MAD and D3(BJ) (108 atoms): 1,878 s on 32 vCPUs (AMD EPYC).", "rev-vdW-DF2 single point in our DFT code, with a search for lower electronic states, 4 runs (104 to 121 atoms): 42 to 328 s each on 16 vCPUs (AMD EPYC, Intel Xeon).", "RPBE single point in our DFT code, with a search for lower electronic states, 4 runs (104 to 121 atoms): 34 to 129 s each on 16 vCPUs (AMD EPYC, Intel Xeon).", "HSE06-D3(BJ) single point in our DFT code, with a search for lower electronic states, 2 runs (104 to 108 atoms): 15 to 16 s each on one H100.", "ωB97M-V single point in our DFT code, with a search for lower electronic states, 3 runs (104 to 108 atoms): 33 to 36 s each on one H200.", "HSE06-D3(BJ) single point in our DFT code, with a search for lower electronic states (121 atoms): 747 s on 16 vCPUs (Intel Xeon).", "ωB97M-V single point in our DFT code, with a search for lower electronic states (121 atoms): 3,139 s on 16 vCPUs (Intel Xeon).", "search for a molecule's low forms with the learned potential OrbMol-v2, 3 runs (4 to 17 atoms): 17 to 38 s each on 8 vCPUs (AMD EPYC).", "r²SCAN+rVV10 relaxation of a molecule in our DFT code, with the learned potential OrbMol-v2 choosing the steps, 3 runs (4 to 17 atoms): 23 to 44 s each on 16 vCPUs (AMD EPYC).", "r²SCAN+rVV10 single point of a molecule in our DFT code, with a search for lower electronic states, 2 runs (4 to 13 atoms): 30 to 38 s each on 8 vCPUs (AMD EPYC).", "rev-vdW-DF2 single point of a molecule in our DFT code, with a search for lower electronic states, 2 runs (4 to 13 atoms): 22 s each on 8 vCPUs (AMD EPYC).", "RPBE single point of a molecule in our DFT code, with a search for lower electronic states, 2 runs (4 to 13 atoms): 13 s each on 8 vCPUs (AMD EPYC).", "HSE06-D3(BJ) single point of a molecule in our DFT code, with a search for lower electronic states, 2 runs (4 to 13 atoms): 27 to 32 s each on 8 vCPUs (AMD EPYC).", "ωB97M-V single point of a molecule in our DFT code, with a search for lower electronic states, 2 runs (4 to 13 atoms): 83 to 84 s each on 8 vCPUs (AMD EPYC).", "r²SCAN+rVV10 single point of a molecule in our DFT code, with a search for lower electronic states (17 atoms): 172 s on 16 vCPUs (Intel Xeon).", "rev-vdW-DF2 single point of a molecule in our DFT code, with a search for lower electronic states (17 atoms): 38 s on 16 vCPUs (AMD EPYC).", "RPBE single point of a molecule in our DFT code, with a search for lower electronic states (17 atoms): 34 s on 16 vCPUs (Intel Xeon).", "HSE06-D3(BJ) single point of a molecule in our DFT code, with a search for lower electronic states (17 atoms): 110 s on 16 vCPUs (Intel Xeon).", "ωB97M-V single point of a molecule in our DFT code, with a search for lower electronic states (17 atoms): 262 s on 16 vCPUs (AMD EPYC).", "HSE06-D3(BJ) single point in our DFT code, with a search for lower electronic states (104 atoms): 16 s on one H200.", "r²SCAN+rVV10 single point of the bulk crystal in our DFT code, with a search for lower electronic states (24 atoms): 11 s on 16 vCPUs (AMD EPYC).", "rev-vdW-DF2 single point of the bulk crystal in our DFT code, with a search for lower electronic states (24 atoms): 9 s on 16 vCPUs (AMD EPYC).", "RPBE single point of the bulk crystal in our DFT code, with a search for lower electronic states (24 atoms): 9 s on 16 vCPUs (AMD EPYC).", "HSE06-D3(BJ) single point of the bulk crystal in our DFT code, with a search for lower electronic states (24 atoms): 364 s on 16 vCPUs (AMD EPYC).", "ωB97M-V single point of the bulk crystal in our DFT code, with a search for lower electronic states (24 atoms): 36 s on one H200."]}